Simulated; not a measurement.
{"series": "Al(CH3)3Br* + TiBr3* → Al(CH3)2Br* + Ti(CH3)Br3*, on the clean faces of conductors", "what_changes": "the face", "about": "These values are gathered from the members' own records, and the series may have further members that aren't given here. A pair of members is compared in the methods that have both. The methods disagree on it if two put it in opposite orders, each by more than any stated margin, and it's otherwise too close to tell if one is within that margin. Signs are counted likewise. A percentage is null where the mean size is within the margin. Agreement between methods doesn't show that they're right.", "quantities": [{"quantity": "the reaction's energy, in eV", "methods_and_checks": ["Plane-wave PAW DFT. rev-vdW-DF2 made the structures and vibrations, from starts that learned potentials proposed, and r²SCAN+rVV10, optB88-vdW and RPBE are single points on those structures. optB88-vdW is close kin to rev-vdW-DF2, so their agreement shows little, and RPBE has no dispersion, so it binds large fragments too weakly. A star marks what is adsorbed. Each fragment is alone in its cell on a clean face, where a film that grows is crowded and rough. Energies are electronic, with no zero-point energy unless they say so. Against 9 binding energies of H, O and small molecules on Ru, Rh and Ir, derived from measurements, the mean absolute error was 0.33 eV (29% of the mean size) in rev-vdW-DF2, 0.49 (43%) in r²SCAN+rVV10, 0.33 (29%) in optB88-vdW and 0.29 (25%) in RPBE. In rev-vdW-DF2, all of them were too strong. RPBE's error is mostly that of NH₃ and two alkanes, which it binds too weakly or not at all. In rev-vdW-DF2, 7 differences between them of over 0.2 eV (0.61 on average) were 25% off, and 100% had the right sign. So rev-vdW-DF2 missed our pass mark (0.2 eV and 25%, with differences under 50% off and 85% right in sign). Trends between faces are barely tested. No measured case had a halogen, a precursor or a large ligand, or was on Mo or a compound. In all 26 whole reactions that were checked against tabulated enthalpies (of metal halides, carbonyls and RuO₄), all four methods put the way from the gaseous precursor to the film too far uphill, by a mean 1.6 to 1.9 eV a molecule (47% to 57% of the mean size). Their spread doesn't show this error, and how it's shared among the steps is unknown."], "members": [{"member": "Al₃Ti(110)", "note": "TiBr3* has a moment in r²SCAN+rVV10 that differs from rev-vdW-DF2's by over 2 μB, so that energy may include the slab's own magnetism. TiBr3* had the program's warning on its electronic state: unconfirmed state. ", "rev-vdW-DF2": -0.62, "r²SCAN+rVV10": -0.56, "optB88-vdW": -0.48, "RPBE": -0.19}, {"member": "γ-TiAl(110)", "note": "TiBr3* has a moment, but r²SCAN+rVV10 would make the whole slab a magnet. So that method ran without spin, and its energy includes rev-vdW-DF2's change with spin, of -0.00 eV. TiBr3* has a moment in RPBE that differs from rev-vdW-DF2's by over 2 μB, so that energy may include the slab's own magnetism.", "rev-vdW-DF2": -0.81, "r²SCAN+rVV10": -1.0, "optB88-vdW": -0.69, "RPBE": -0.37}], "agreement": {"margin": 0.05, "all methods but RPBE": {"on_each_member's_sign": {"agree": 2, "disagree": 0}, "on_each_pair's_order": {"agree": 1, "disagree": 0}}, "all methods": {"on_each_member's_sign": {"agree": 2, "disagree": 0}, "on_each_pair's_order": {"agree": 1, "disagree": 0}}, "r²SCAN+rVV10 against rev-vdW-DF2": {"on_each_member's_sign": {"agree": 2, "disagree": 0}, "on_each_pair's_order": {"agree": 1, "disagree": 0}, "mean_difference": -0.065, "mean_absolute_difference_as_percent_of_the_mean_size": 17.5, "mean_absolute_difference_in_changes_between_members_as_percent_of_their_mean_size": 131.6}, "optB88-vdW against rev-vdW-DF2": {"on_each_member's_sign": {"agree": 2, "disagree": 0}, "on_each_pair's_order": {"agree": 1, "disagree": 0}, "mean_difference": 0.13, "mean_absolute_difference_as_percent_of_the_mean_size": 18.2, "mean_absolute_difference_in_changes_between_members_as_percent_of_their_mean_size": 10.5}, "RPBE against rev-vdW-DF2": {"on_each_member's_sign": {"agree": 2, "disagree": 0}, "on_each_pair's_order": {"agree": 1, "disagree": 0}, "mean_difference": 0.435, "mean_absolute_difference_as_percent_of_the_mean_size": 60.8, "mean_absolute_difference_in_changes_between_members_as_percent_of_their_mean_size": 5.3}}}, {"quantity": "the barrier, as the rise from the reactants to the highest of them, the top and the products, in eV", "methods_and_checks": ["Plane-wave PAW DFT. rev-vdW-DF2 made the structures and vibrations, from starts that learned potentials proposed, and r²SCAN+rVV10, optB88-vdW and RPBE are single points on those structures. optB88-vdW is close kin to rev-vdW-DF2, so their agreement shows little, and RPBE has no dispersion, so it binds large fragments too weakly. A star marks what is adsorbed. Each fragment is alone in its cell on a clean face, where a film that grows is crowded and rough. Energies are electronic, with no zero-point energy unless they say so. Against 15 barriers of small molecules on Ru, Rh, Ir and NiAl, derived from measurements (three are those of functionals that match molecular beams, one of them RPBE), the mean absolute error was 0.41 eV (46% of the mean size) in rev-vdW-DF2, 0.50 (55%) in r²SCAN+rVV10, 0.35 (39%) in optB88-vdW and 0.16 (18%) in RPBE. On average rev-vdW-DF2 put the 7 from the gas 0.56 eV (77%) too low, the 5 splittings on the surface 0.29 eV (31%) too low and the 3 recombinations 0.28 eV (22%) too high. In rev-vdW-DF2, 29 differences between them of over 0.2 eV (0.87 on average) were 58% off, and 86% had the right sign. So rev-vdW-DF2 missed our pass mark (0.2 eV and 25%, with differences under 50% off and 85% right in sign). RPBE met it. Trends between faces are barely tested. No measured case had a halogen, a precursor or a large ligand, or was on Mo or a silicide. In all 26 whole reactions that were checked against tabulated enthalpies (of metal halides, carbonyls and RuO₄), all four methods put the way from the gaseous precursor to the film too far uphill, by a mean 1.6 to 1.9 eV a molecule (47% to 57% of the mean size). Their spread doesn't show this error, and how it's shared among the steps is unknown."], "members": [{"member": "Al₃Ti(110)", "note": "TiBr3* has a moment in r²SCAN+rVV10 that differs from rev-vdW-DF2's by over 2 μB, so that energy may include the slab's own magnetism. TiBr3* had the program's warning on its electronic state: unconfirmed state. The top has a moment in r²SCAN+rVV10 that differs from rev-vdW-DF2's by over 2 μB, so that energy may include the slab's own magnetism. ", "rev-vdW-DF2": 0.17, "r²SCAN+rVV10": 0.18, "optB88-vdW": 0.13, "RPBE": 0.43}, {"member": "γ-TiAl(110)", "note": "On the lowest proposed path DFT couldn't converge this step's saddle, so the barrier is only an estimate, which may be too high or too low. TiBr3* has a moment, but r²SCAN+rVV10 would make the whole slab a magnet. So that method ran without spin, and its energy includes rev-vdW-DF2's change with spin, of -0.00 eV. TiBr3* has a moment in RPBE that differs from rev-vdW-DF2's by over 2 μB, so that energy may include the slab's own magnetism. ", "rev-vdW-DF2": 0.04, "r²SCAN+rVV10": 0.04, "optB88-vdW": 0.04, "RPBE": 0.44}], "agreement": {"margin": 0.05, "all methods but RPBE": {"on_each_member's_sign": {"agree": 1, "disagree": 0, "too_close_to_tell": 1}, "on_each_pair's_order": {"agree": 1, "disagree": 0}}, "all methods": {"on_each_member's_sign": {"agree": 1, "disagree": 0, "too_close_to_tell": 1}, "on_each_pair's_order": {"agree": 0, "disagree": 0, "too_close_to_tell": 1}}, "r²SCAN+rVV10 against rev-vdW-DF2": {"on_each_member's_sign": {"agree": 1, "disagree": 0, "too_close_to_tell": 1}, "on_each_pair's_order": {"agree": 1, "disagree": 0}, "mean_difference": 0.005, "mean_absolute_difference_as_percent_of_the_mean_size": 4.8, "mean_absolute_difference_in_changes_between_members_as_percent_of_their_mean_size": 7.7}, "optB88-vdW against rev-vdW-DF2": {"on_each_member's_sign": {"agree": 1, "disagree": 0, "too_close_to_tell": 1}, "on_each_pair's_order": {"agree": 1, "disagree": 0}, "mean_difference": -0.02, "mean_absolute_difference_as_percent_of_the_mean_size": 19.0, "mean_absolute_difference_in_changes_between_members_as_percent_of_their_mean_size": 30.8}, "RPBE against rev-vdW-DF2": {"on_each_member's_sign": {"agree": 1, "disagree": 0, "too_close_to_tell": 1}, "on_each_pair's_order": {"agree": 0, "disagree": 0, "too_close_to_tell": 1}, "mean_difference": 0.33, "mean_absolute_difference_as_percent_of_the_mean_size": 314.3, "mean_absolute_difference_in_changes_between_members_as_percent_of_their_mean_size": 107.7}}}]}